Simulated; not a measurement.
{"material": "AlSb/Zn₀.₉₃₇₅Cd₀.₀₆₂₅Te on AlSb(110)", "family": "junctions between semiconductors of different families", "design": {"substrate": "AlSb", "face": "110", "first": "AlSb", "second": "Zn0.9375Cd0.0625Te"}, "junction": "AlSb/Zn₀.₉₃₇₅Cd₀.₀₆₂₅Te on AlSb(110)", "substrate": "AlSb", "face": "110", "method": "VASP. Each layer is strained to the substrate's lattice and relaxed in r²SCAN+rVV10. Its band edges are HSE06's, plus the shift that spin–orbit coupling gives the valence edge in r²SCAN. A superlattice of the two, relaxed in r²SCAN, lines them up. An alloy's conduction edge is the centre of its lowest unfolded valley. Its valence edge comes from the centre of its cell's three top levels, split again by the standard three-band formula, with its parents' calculated splitting under this strain and the cell's own strength of spin–orbit coupling.", "check_against_measurements": {"summary": "Against 14 measured junctions between families, the barrier for holes missed by 0.38 eV on average and by up to 0.75. Ten have germanium or its tin alloy as one side, six of them from one laboratory, and all ten steps came out too large in size. Only two join a III–V to a II–VI, and both came out about 0.2 eV too small. The other two, with silicon and copper chloride, came out 0.6 eV too small, and silicon-rich layers were left out of these rules after that was seen. Ten were measured on (001), where the offset depends on the interface's make-up, and all were calculated on (110). Barriers for electrons missed by 0.34 on average, their changes were no better than predicting none, and the gaps weren't scored.", "properties": {"barrier for holes": {"bar": "missed, with values 0.38 eV off on average against a bar of 0.34, though its error in a change is 0.17 where predicting no change has 0.49", "least_change_taken_as_resolved": "0.65 eV"}}, "failed": {"barrier for electrons": "an error in a change of 0.34 eV, against a bar of 0.17 and 0.33 for predicting no change"}}, "limits": "The atoms are at rest and the interfaces abrupt. Each layer is taken as coherent and uniform, whether or not it could be grown so. This method's gaps are mostly too small, by up to about 0.3 eV in cubic III–V compounds, 0.5 in cubic II–VI ones and 0.9 in ZnO, so it can close a narrow gap that is really open. Real interfaces between families mix and dope each other, which is left out. Against the centre of the top levels in cells of 256 atoms, in r²SCAN without spin–orbit coupling, an alloy's valence edge was mostly within 0.04 eV, but up to 0.12 too low in alloys of very unlike anions, whose highest, partly localised level lay up to 0.18 above it. The small cell also mixes the valleys, so the conduction edge can lie 0.3 eV above the cell's lowest level, and is then uncertain by about 0.1.", "definition": "A barrier is the step in energy that a carrier meets in passing from the first layer into the second, as the mean of the superlattice's two interfaces. For electrons it is the second layer's conduction edge less the first's, and for holes the first layer's valence edge less the second's.", "barriers_eV": {"HSE06": {"electrons": -0.107, "holes": 0.426}, "HSE06 with spin–orbit coupling": {"electrons": -0.107, "holes": 0.384}}, "alignment_as_calculated": "of type II, with electrons in the second layer and holes in the first, whose edges lie 1.44 eV apart, though its smaller barrier is near enough to zero for the method's error to change the type", "first_layer": {"material": "AlSb", "cell": "four atoms", "unstrained_a_by_Vegards_law_A": 6.165, "mean_strain_in_plane_percent": 0.0, "strain_along_growth_axis_percent": -0.0, "mean_tensile_stress_in_plane_GPa": -0.0, "mean_bond_lengths_A": {"Al–Sb": 2.67}, "band_gap_eV": {"HSE06": 1.748, "HSE06 with spin–orbit coupling": 1.543}, "HSE06_valleys_above_conduction_edge_eV": {"Δ": [0.0, 0.0, 0.0], "X": [0.02, 0.02, 0.02], "L": [0.17, 0.17, 0.17, 0.17], "Γ": [0.48]}, "r2SCAN_splitting_of_top_two_valence_bands_eV": 0.0, "structure_before_relaxing": {"cell_A": [[4.359, 0.0, 0.0], [0.0, 6.165, 0.0], [0.0, 0.0, 4.359]], "symbols": ["Al", "Sb", "Al", "Sb"], "positions_A": [[0.0, 0.0, 1.09], [0.0, 1.541, 3.269], [2.18, 3.082, 3.269], [2.18, 4.624, 1.09]]}, "structure_after_relaxing": {"cell_A": [[4.359, 0.0, 0.0], [0.0, 6.165, 0.0], [0.0, 0.0, 4.359]], "symbols": ["Al", "Sb", "Al", "Sb"], "positions_A": [[0.0, 0.0, 1.09], [0.0, 1.541, 3.269], [2.18, 3.082, 3.269], [2.18, 4.624, 1.09]]}}, "second_layer": {"material": "Zn0.9375Cd0.0625Te", "cell": "one special quasirandom structure of 32 atoms", "unstrained_a_by_Vegards_law_A": 6.114, "mean_strain_in_plane_percent": 0.83, "strain_along_growth_axis_percent": -0.59, "mean_tensile_stress_in_plane_GPa": 0.8, "mean_bond_lengths_A": {"Cd–Te": 2.787, "Zn–Te": 2.649}, "band_gap_eV": {"HSE06": 2.067, "HSE06 with spin–orbit coupling": 1.82}, "HSE06_valleys_above_conduction_edge_eV": {"Γ": [0.0], "L": [0.45, 0.45, 0.56, 0.56], "Δ": [0.85, 0.85, 0.87], "X": [0.92, 0.92, 0.88]}, "splitting_of_top_two_valence_bands_from_its_parents_under_this_strain_eV": 0.062, "small_cells_own_highest_level_above_the_valence_edge_eV": -0.001, "structure_before_relaxing": {"cell_A": [[8.719, 0.0, 0.0], [0.0, 12.33, 0.0], [0.0, 0.0, 8.604]], "symbols": ["Zn", "Te", "Zn", "Te", "Zn", "Te", "Zn", "Te", "Zn", "Te", "Zn", "Te", "Zn", "Te", "Zn", "Te", "Zn", "Te", "Zn", "Te", "Zn", "Te", "Zn", "Te", "Zn", "Te", "Zn", "Te", "Zn", "Te", "Cd", "Te"], "positions_A": [[0.0, 0.0, 1.075], [0.0, 1.541, 3.226], [2.18, 3.082, 3.226], [2.18, 4.624, 1.075], [0.0, 0.0, 5.377], [0.0, 1.541, 7.528], [2.18, 3.082, 7.528], [2.18, 4.624, 5.377], [0.0, 6.165, 1.075], [0.0, 7.706, 3.226], [2.18, 9.248, 3.226], [2.18, 10.789, 1.075], [0.0, 6.165, 5.377], [0.0, 7.706, 7.528], [2.18, 9.248, 7.528], [2.18, 10.789, 5.377], [4.359, 0.0, 1.075], [4.359, 1.541, 3.226], [6.539, 3.082, 3.226], [6.539, 4.624, 1.075], [4.359, 0.0, 5.377], [4.359, 1.541, 7.528], [6.539, 3.082, 7.528], [6.539, 4.624, 5.377], [4.359, 6.165, 1.075], [4.359, 7.706, 3.226], [6.539, 9.248, 3.226], [6.539, 10.789, 1.075], [4.359, 6.165, 5.377], [4.359, 7.706, 7.528], [6.539, 9.248, 7.528], [6.539, 10.789, 5.377]]}, "structure_after_relaxing": {"cell_A": [[8.719, 0.0, 0.0], [0.0, 12.33, 0.0], [0.0, 0.0, 8.595]], "symbols": ["Zn", "Te", "Zn", "Te", "Zn", "Te", "Zn", "Te", "Zn", "Te", "Zn", "Te", "Zn", "Te", "Zn", "Te", "Zn", "Te", "Zn", "Te", "Zn", "Te", "Zn", "Te", "Zn", "Te", "Zn", "Te", "Zn", "Te", "Cd", "Te"], "positions_A": [[0.022, 0.021, 1.081], [0.01, 1.573, 3.218], [2.18, 3.071, 3.228], [2.18, 4.601, 1.09], [0.022, 0.023, 5.354], [0.001, 1.551, 7.516], [2.18, 3.071, 7.526], [2.18, 4.601, 5.362], [0.018, 6.132, 1.099], [-0.001, 7.714, 3.224], [2.18, 9.242, 3.228], [2.18, 10.796, 1.075], [0.017, 6.131, 5.35], [0.099, 7.621, 7.521], [2.18, 9.245, 7.525], [2.18, 10.797, 5.374], [4.337, 0.021, 1.081], [4.349, 1.573, 3.218], [6.539, 3.082, 3.227], [6.539, 4.632, 1.078], [4.337, 0.023, 5.354], [4.359, 1.551, 7.516], [6.539, 3.079, 7.526], [6.539, 4.63, 5.373], [4.341, 6.132, 1.099], [4.36, 7.714, 3.224], [6.539, 9.241, 3.225], [6.539, 10.885, 1.163], [4.343, 6.131, 5.35], [4.261, 7.621, 7.521], [6.539, 9.231, 7.518], [6.539, 10.887, 5.279]]}}, "superlattice_before_relaxing": {"cell_A": [[8.719, 0.0, 0.0], [0.0, 12.33, 0.0], [0.0, 0.0, 34.628]], "symbols": ["Al", "Sb", "Al", "Sb", "Al", "Sb", "Al", "Sb", "Al", "Sb", "Al", "Sb", "Al", "Sb", "Al", "Sb", "Al", "Sb", "Al", "Sb", "Al", "Sb", "Al", "Sb", "Al", "Sb", "Al", "Sb", "Al", "Sb", "Al", "Sb", "Al", "Sb", "Al", "Sb", "Al", "Sb", "Al", "Sb", "Al", "Sb", "Al", "Sb", "Al", "Sb", "Al", "Sb", "Al", "Sb", "Al", "Sb", "Al", "Sb", "Al", "Sb", "Al", "Sb", "Al", "Sb", "Al", "Sb", "Al", "Sb", "Zn", "Te", "Zn", "Te", "Zn", "Te", "Zn", "Te", "Zn", "Te", "Zn", "Te", "Zn", "Te", "Zn", "Te", "Zn", "Te", "Zn", "Te", "Zn", "Te", "Zn", "Te", "Zn", "Te", "Zn", "Te", "Zn", "Te", "Cd", "Te", "Zn", "Te", "Zn", "Te", "Zn", "Te", "Zn", "Te", "Zn", "Te", "Zn", "Te", "Zn", "Te", "Zn", "Te", "Zn", "Te", "Zn", "Te", "Zn", "Te", "Zn", "Te", "Zn", "Te", "Zn", "Te", "Zn", "Te", "Cd", "Te"], "positions_A": [[8.719, 0.0, 1.09], [8.719, 1.541, 3.269], [2.18, 3.082, 3.269], [2.18, 4.624, 1.09], [8.719, 0.0, 5.449], [8.719, 1.541, 7.629], [2.18, 3.082, 7.629], [2.18, 4.624, 5.449], [8.719, 0.0, 9.808], [8.719, 1.541, 11.988], [2.18, 3.082, 11.988], [2.18, 4.624, 9.808], [8.719, 0.0, 14.168], [8.719, 1.541, 16.347], [2.18, 3.082, 16.347], [2.18, 4.624, 14.168], [8.719, 6.165, 1.09], [8.719, 7.706, 3.269], [2.18, 9.248, 3.269], [2.18, 10.789, 1.09], [8.719, 6.165, 5.449], [8.719, 7.706, 7.629], [2.18, 9.248, 7.629], [2.18, 10.789, 5.449], [8.719, 6.165, 9.808], [8.719, 7.706, 11.988], [2.18, 9.248, 11.988], [2.18, 10.789, 9.808], [8.719, 6.165, 14.168], [8.719, 7.706, 16.347], [2.18, 9.248, 16.347], [2.18, 10.789, 14.168], [4.359, 0.0, 1.09], [4.359, 1.541, 3.269], [6.539, 3.082, 3.269], [6.539, 4.624, 1.09], [4.359, 0.0, 5.449], [4.359, 1.541, 7.629], [6.539, 3.082, 7.629], [6.539, 4.624, 5.449], [4.359, 0.0, 9.808], [4.359, 1.541, 11.988], [6.539, 3.082, 11.988], [6.539, 4.624, 9.808], [4.359, 0.0, 14.168], [4.359, 1.541, 16.347], [6.539, 3.082, 16.347], [6.539, 4.624, 14.168], [4.359, 6.165, 1.09], [4.359, 7.706, 3.269], [6.539, 9.248, 3.269], [6.539, 10.789, 1.09], [4.359, 6.165, 5.449], [4.359, 7.706, 7.629], [6.539, 9.248, 7.629], [6.539, 10.789, 5.449], [4.359, 6.165, 9.808], [4.359, 7.706, 11.988], [6.539, 9.248, 11.988], [6.539, 10.789, 9.808], [4.359, 6.165, 14.168], [4.359, 7.706, 16.347], [6.539, 9.248, 16.347], [6.539, 10.789, 14.168], [0.022, 0.021, 18.518], [0.01, 1.573, 20.655], [2.18, 3.071, 20.665], [2.18, 4.601, 18.527], [0.022, 0.023, 22.791], [0.001, 1.551, 24.954], [2.18, 3.071, 24.963], [2.18, 4.601, 22.8], [0.018, 6.132, 18.536], [8.718, 7.714, 20.662], [2.18, 9.242, 20.665], [2.18, 10.796, 18.512], [0.017, 6.131, 22.787], [0.099, 7.621, 24.958], [2.18, 9.245, 24.962], [2.18, 10.797, 22.812], [4.337, 0.021, 18.518], [4.349, 1.573, 20.655], [6.539, 3.082, 20.664], [6.539, 4.632, 18.515], [4.337, 0.023, 22.791], [4.359, 1.551, 24.954], [6.539, 3.079, 24.963], [6.539, 4.63, 22.811], [4.341, 6.132, 18.536], [4.36, 7.714, 20.662], [6.539, 9.241, 20.662], [6.539, 10.885, 18.601], [4.343, 6.131, 22.787], [4.261, 7.621, 24.958], [6.539, 9.231, 24.955], [6.539, 10.887, 22.716], [0.022, 0.021, 27.113], [0.01, 1.573, 29.251], [2.18, 3.071, 29.26], [2.18, 4.601, 27.122], [0.022, 0.023, 31.386], [0.001, 1.551, 33.549], [2.18, 3.071, 33.558], [2.18, 4.601, 31.395], [0.018, 6.132, 27.132], [8.718, 7.714, 29.257], [2.18, 9.242, 29.26], [2.18, 10.796, 27.108], [0.017, 6.131, 31.382], [0.099, 7.621, 33.554], [2.18, 9.245, 33.557], [2.18, 10.797, 31.407], [4.337, 0.021, 27.113], [4.349, 1.573, 29.251], [6.539, 3.082, 29.259], [6.539, 4.632, 27.111], [4.337, 0.023, 31.386], [4.359, 1.551, 33.549], [6.539, 3.079, 33.558], [6.539, 4.63, 31.406], [4.341, 6.132, 27.132], [4.36, 7.714, 29.257], [6.539, 9.241, 29.257], [6.539, 10.885, 27.196], [4.343, 6.131, 31.382], [4.261, 7.621, 33.554], [6.539, 9.231, 33.551], [6.539, 10.887, 31.311]]}, "superlattice_after_relaxing": {"cell_A": [[8.719, 0.0, 0.0], [0.0, 12.33, 0.0], [0.0, 0.0, 34.628]], "symbols": ["Al", "Sb", "Al", "Sb", "Al", "Sb", "Al", "Sb", "Al", "Sb", "Al", "Sb", "Al", "Sb", "Al", "Sb", "Al", "Sb", "Al", "Sb", "Al", "Sb", "Al", "Sb", "Al", "Sb", "Al", "Sb", "Al", "Sb", "Al", "Sb", "Al", "Sb", "Al", "Sb", "Al", "Sb", "Al", "Sb", "Al", "Sb", "Al", "Sb", "Al", "Sb", "Al", "Sb", "Al", "Sb", "Al", "Sb", "Al", "Sb", "Al", "Sb", "Al", "Sb", "Al", "Sb", "Al", "Sb", "Al", "Sb", "Zn", "Te", "Zn", "Te", "Zn", "Te", "Zn", "Te", "Zn", "Te", "Zn", "Te", "Zn", "Te", "Zn", "Te", "Zn", "Te", "Zn", "Te", "Zn", "Te", "Zn", "Te", "Zn", "Te", "Zn", "Te", "Zn", "Te", "Cd", "Te", "Zn", "Te", "Zn", "Te", "Zn", "Te", "Zn", "Te", "Zn", "Te", "Zn", "Te", "Zn", "Te", "Zn", "Te", "Zn", "Te", "Zn", "Te", "Zn", "Te", "Zn", "Te", "Zn", "Te", "Zn", "Te", "Zn", "Te", "Cd", "Te"], "positions_A": [[8.741, 0.043, 1.156], [8.726, 1.628, 3.294], [2.18, 3.164, 3.321], [2.18, 4.612, 1.102], [8.717, 0.062, 5.459], [8.719, 1.61, 7.634], [2.18, 3.152, 7.651], [2.18, 4.71, 5.486], [8.719, 0.069, 9.814], [8.719, 1.611, 11.989], [2.18, 3.15, 12.005], [2.18, 4.691, 9.828], [8.719, 0.081, 14.171], [8.719, 1.577, 16.369], [2.18, 3.096, 16.306], [2.18, 4.7, 14.179], [8.734, 6.144, 1.149], [8.719, 7.778, 3.262], [2.18, 9.325, 3.275], [2.18, 10.822, 1.073], [8.716, 6.242, 5.453], [8.718, 7.776, 7.638], [2.18, 9.315, 7.646], [2.18, 10.851, 5.464], [8.719, 6.231, 9.813], [8.719, 7.775, 11.989], [2.18, 9.316, 12.005], [2.18, 10.858, 9.824], [8.719, 6.244, 14.172], [8.719, 7.742, 16.366], [2.18, 9.26, 16.311], [2.18, 10.866, 14.184], [4.337, 0.043, 1.156], [4.352, 1.628, 3.294], [6.539, 3.163, 3.282], [6.539, 4.647, 1.073], [4.36, 0.062, 5.459], [4.359, 1.61, 7.634], [6.539, 3.151, 7.642], [6.539, 4.697, 5.466], [4.359, 0.069, 9.814], [4.359, 1.611, 11.989], [6.539, 3.151, 12.004], [6.539, 4.691, 9.823], [4.359, 0.081, 14.171], [4.359, 1.577, 16.369], [6.539, 3.096, 16.312], [6.539, 4.7, 14.183], [4.344, 6.144, 1.149], [4.359, 7.778, 3.262], [6.539, 9.324, 3.318], [6.539, 10.912, 1.202], [4.362, 6.242, 5.453], [4.36, 7.776, 7.638], [6.539, 9.313, 7.669], [6.539, 10.85, 5.499], [4.359, 6.231, 9.813], [4.359, 7.775, 11.989], [6.539, 9.316, 12.005], [6.539, 10.862, 9.835], [4.359, 6.244, 14.172], [4.359, 7.742, 16.366], [6.539, 9.257, 16.292], [6.539, 10.868, 14.175], [0.0, -0.004, 18.434], [0.005, 1.486, 20.632], [2.18, 2.99, 20.622], [2.18, 4.614, 18.514], [0.023, -0.042, 22.778], [-0.0, 1.482, 24.947], [2.18, 3.001, 24.945], [2.18, 4.519, 22.769], [0.001, 6.18, 18.441], [8.718, 7.639, 20.664], [2.18, 9.157, 20.668], [2.18, 10.758, 18.534], [0.018, 6.053, 22.777], [0.098, 7.549, 24.949], [2.18, 9.173, 24.95], [2.18, 10.731, 22.801], [4.359, -0.004, 18.434], [4.354, 1.486, 20.632], [6.539, 2.996, 20.645], [6.539, 4.608, 18.525], [4.336, -0.042, 22.778], [4.36, 1.482, 24.947], [6.539, 3.01, 24.95], [6.539, 4.552, 22.79], [4.358, 6.18, 18.441], [4.359, 7.639, 20.664], [6.539, 9.158, 20.619], [6.539, 10.756, 18.495], [4.341, 6.053, 22.777], [4.261, 7.549, 24.949], [6.539, 9.165, 24.914], [6.539, 10.823, 22.662], [0.02, -0.049, 27.107], [0.009, 1.498, 29.251], [2.18, 2.998, 29.241], [2.18, 4.533, 27.105], [0.02, -0.069, 31.379], [-0.001, 1.508, 33.535], [2.18, 3.076, 33.627], [2.18, 4.518, 31.385], [0.018, 6.064, 27.127], [8.718, 7.642, 29.256], [2.18, 9.171, 29.24], [2.18, 10.727, 27.093], [0.015, 6.041, 31.372], [0.095, 7.587, 33.532], [2.18, 9.257, 33.621], [2.18, 10.715, 31.391], [4.339, -0.049, 27.107], [4.35, 1.498, 29.251], [6.539, 3.009, 29.238], [6.539, 4.563, 27.096], [4.339, -0.069, 31.379], [4.36, 1.508, 33.535], [6.539, 3.085, 33.619], [6.539, 4.546, 31.39], [4.342, 6.064, 27.127], [4.36, 7.642, 29.256], [6.539, 9.172, 29.237], [6.539, 10.81, 27.17], [4.344, 6.041, 31.372], [4.264, 7.587, 33.532], [6.539, 9.253, 33.648], [6.539, 10.797, 31.307]]}, "run_times": ["r²SCAN+rVV10 relaxation of a strained layer in VASP, 2 runs (4 to 32 atoms): 86 to 2,262 s each on 16 vCPUs (AMD EPYC).", "r²SCAN and HSE06 levels of a strained layer in VASP, 2 runs (4 to 32 atoms): 51 to 3,169 s each on 16 vCPUs (AMD EPYC).", "r²SCAN levels of a strained layer, without and with spin–orbit coupling, in VASP, 2 runs (4 to 32 atoms): 33 to 1,346 s each on 16 vCPUs (AMD EPYC).", "r²SCAN relaxation of the superlattice in VASP (128 atoms): 2,304 s on 60 vCPUs (AMD EPYC)."]}